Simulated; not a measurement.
{"formula": "Y2Pd4CuAs3", "space_group": "P-4m2", "property": "optical response and colour of a metal", "method": {"name": "r²SCAN", "program": "dft", "known_error": "In our tests on 21 metals, its reflectance near 633 nm missed the measured one by 4 percentage points in the median, but by 19 to 28 in copper, TiN and AuAl₂, and in an earlier test by 38 in VN."}, "notes": ["The spectrum is that of independent particles, without local fields or spin–orbit coupling. The free electrons' damping isn't calculated, but taken as 0.1 eV. The transitions between bands are smeared by 0.1 eV, and their lifetimes, which would smooth peaks and dips, are left out.", "A reflectance is a flat surface's at normal incidence, and the colour is that of its mirror reflection in daylight. They and ε are means over polarisations. The film is free-standing and has that mean ε, and the sunlight is AM1.5G. The sphere is far smaller than the wavelength, and a value for a range is a mean over photon energy.", "The lowest plasmon is taken as the first energy at which ε₁ rises through zero with an ε₂ under 2, or under 5 if that zero is sharp. The strongest peak of energy loss can lie far higher. Over 8 eV ε₁ often grazes zero, so the plasmon can be many eV wide, and another zero could have counted. Its energy hasn't been tested against measurement."], "structure": {"cell": {"a": 4.182, "c": 10.325}, "sites": [["Y", "2g", 0, 0.5, 0.2443], ["Pd", "1a", 0, 0, 0], ["Pd", "1b", 0.5, 0.5, 0], ["Pd", "2g", 0, 0.5, 0.6285], ["Cu", "1c", 0.5, 0.5, 0.5], ["As", "1d", 0, 0, 0.5], ["As", "2g", 0, 0.5, 0.8594]], "relaxed_in": "r²SCAN", "starting_structure": "a guess, made by putting other elements into a known structure and scaling its cell"}, "values": {"unscreened_plasma_energy_of_free_electrons_eV": 3.7, "least_unscreened_plasma_energy_over_polarisations_eV": 2.91, "polarisation_of_plasmon_and_onset": "across c", "lowest_plasmon_eV": 14.27, "interband_onset_eV": null, "reflectance_percent": {"450 nm": 44, "550 nm": 47, "633 nm": 51, "650 nm": 51}, "permittivity_at_633_nm": {"ε1": -1.1, "ε2": 14}, "interband_ε2": {"0.5 eV": 62, "0.75 eV": 44, "1 eV": 28, "1.25 eV": 20, "1.5 eV": 18, "2 eV": 13, "3 eV": 11, "5 eV": 6.8}, "plasmonic_quality_−ε1/ε2_at_633_nm": 0.08, "colour_CIELAB": {"L*": 74, "a*": 2, "b*": 3, "C*": 4}, "sunlight_absorbed_by_an_opaque_piece_percent": 46, "daylight_through_a_10_nm_film_percent": 34, "width_of_hyperbolic_range_eV": 0.0, "absorption_of_a_small_sphere_in_water_um2_per_um3": {"400 to 700 nm": 19, "700 to 1350 nm": 7.2}, "mean_interband_ε2_from_800_to_2500_nm": 32}, "ground_state": {"method": "r²SCAN", "program": "dft", "energy_above_hull_meV_per_atom": 91, "magnetic_order": "none"}, "notes_on_the_results": {"notes": ["The free electrons' plasma energy is 3.70 eV (4.0 across c and 2.9 along c). The plasmon is given for light polarised across c, where the crystal conducts best. That polarisation's ε₁ first rises through zero at 1.35 eV, but with an ε₂ of 13 that is too damped to count as a plasmon. The lowest zero that is sharp, or has little loss, is the plasmon at 14.27 eV.", "Up to 8 eV, the mean ε₂ of the transitions between bands has local peaks of 62 at 0.5 eV and 7.3 at 7.4 eV. For light polarised across c, the ε₂ of the transitions between bands is already over 1 at 0.3 eV, the lowest energy that is looked at, so no onset is given. A clear window, in which it stays under 1 just above the plasmon, is looked for only where the plasmon lies under 5 eV.", "At 633 nm, by axis, ε is 2.5 + 14i across c and −8.2 + 15i along c. Depending on the polarisation, it reflects 45% across c and 62% along c, a contrast of 17 points.", "The absorption of a small sphere of it in water has no strong, clear peak between 0.5 and 5 eV, but rises to 54 μm² per μm³ by 5 eV. The sphere's plasmon needs ε₁ near −3.5 and a small ε₂.", "From 1.35 eV to 2.90 eV, ε₁ is negative for one polarisation and positive for another, and that is the widest of several such stretches. But to count as hyperbolic it has to be larger in size than ε₂ in both, and no such range is 0.05 eV wide. Within that stretch it comes nearest at 2.46 eV, where ε is 3.5 + 12i across c and −3.0 + 10i along c."]}, "run_times": {"this_property": ["r²SCAN single point with independent-particle optics (10 atoms, 384 k-points, 192-point k-mesh for the optics, 166 bands, k·p interpolation between the k-points): 1.8 min on 4 vCPUs (AMD EPYC)."]}}